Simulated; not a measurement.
{"formula": "LiMnF5", "space_group": "Pmmn", "property": "altermagnetism and spin splitting", "method": {"name": "r²SCAN+U (U = 1.7 eV on Mn)", "program": "dft", "known_error": "Its classing of a given order agreed with a second analysis for all 137 antiferromagnets in our tests, so it is as sure as the calculated order and structure."}, "notes": ["These values belong to the calculated collinear order, which may well not be the real one, and another order would have others.", "The remaining notes are on the crystal's structure and ground state.", "In our tests on five chlorides and bromides, the gap in r²SCAN with a U was up to 1.5 eV too narrow. We have tested no fluoride, whose gap may be several eV too narrow.", "r²SCAN+U can choose the wrong magnetic order, or give one to a crystal that really has none."], "structure": {"origin_choice": 2, "cell": {"a": 6.554, "b": 7.02, "c": 3.719}, "sites": [["Li", "2a", 0.25, 0.25, 0.0596], ["Mn", "2b", 0.25, 0.75, 0.2494], ["F", "2b", 0.25, 0.75, 0.7513], ["F", "4e", 0.25, 0.0037, 0.2523], ["F", "4f", 0.0225, 0.25, 0.7482]], "relaxed_in": "r²SCAN+U (U = 1.7 eV on Mn)", "starting_structure": "a calculated one from the Materials Project"}, "values": {"is_altermagnet": false, "largest_spin_moment_within_a_sphere_μB": 2.43}, "ground_state": {"method": "r²SCAN+U", "program": "dft", "energy_above_hull_meV_per_atom": 36, "magnetic_order": "antiferromagnetic"}, "notes_on_the_results": {"notes": ["In the calculated order, spins are opposed in all of the Mn–Mn pairs at 3.72 Å and in half at 5.15 Å. The real crystal's pattern can be another.", "It isn't an altermagnet, since a translation takes one spin's atoms to the other's, which makes the two spins' bands the same at every k-point. None of the orders that were searched is one.", "The remaining notes are on the crystal's structure and ground state.", "Another structure of this formula, one from the Materials Project in space group P-1, lies 14 meV per atom below the crystal."]}}